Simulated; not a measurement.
{"formula": "SnO2", "space_group": "P4_2/mnm", "property": "the optical frequencies, with the atoms that move in each", "method": {"name": "lattice dynamics at Γ, starting from the crystal as relaxed in AM05", "program": "VASP 6.6.1", "run_in": "AM05", "as_run": ["VASP calculated the vibrations at Γ from displacements in AM05, for the relaxed crystal."], "in_general": "The harmonic frequencies at the zone centre of the primitive cell are calculated in the ground state's own method and magnetic order, for a metal or an insulator. They leave out the longitudinal shift, anharmonicity and the rest of the zone, so they can't show that a crystal is stable. Against 15 or more crystals' measurements, r²SCAN's and HSE06's highest frequency was typically 2 or 3% off, more if soft. Our DFT code gives the force constants, or VASP the forces on displaced atoms, from which our own scripts take them. The scripts impose the crystal's symmetry and the acoustic sum rule, and find the modes."}, "notes": ["VASP calculated the vibrations at Γ from displacements in AM05, for the relaxed crystal."], "values": {"lowest_optical_vibration_at_Γ_in_cm⁻¹": 110, "highest_vibration_at_Γ_without_the_longitudinal_shift_in_cm⁻¹": 729}, "structure": {"cell": {"a": 4.776, "c": 3.207}, "sites": [["Sn", "2a", 0, 0, 0], ["O", "4f", 0.3064, 0.3064, 0]], "relaxed_in": "AM05", "starting_structure": "a measured one from the Crystallography Open Database"}, "notes_on_the_results": {"notes": ["Optical vibrations at Γ in cm⁻¹, each with the element that has the largest share of its kinetic energy: 110 (100% O), 144 (92% Sn), 224 (×2, 79% O), 269 (×2, 93% Sn), 346 (100% O), 444 (79% O), 451 (×2, 100% O), 542 (92% O), 568 (×2, 92% O), 602 (100% O), 729 (100% O). In a polar crystal these are the transverse frequencies.", "Each element's frequency in cm⁻¹, if one of its atoms moved in every primitive cell, all in step, with the other atoms held, as a root mean square over sites and directions: Sn 219 and O 460. That leaves out the forces between an atom and its own copies, the nearest 3.2 Å away, so an atom that moved alone could be far faster. The root mean square of all the frequencies at Γ, with the three acoustic ones as zero, is 397 cm⁻¹."]}, "run_times": {"this_calculation": ["VASP, AM05 forces in one displaced cell for Γ phonons, 5 runs (6 atoms, 300 k-points): 27 to 37 s each on 16 vCPUs, summing to 2.6 min."]}}